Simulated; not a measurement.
{"formula": "MoS2", "space_group": "R3m", "property": "a dopant's or impurity's charge states, levels and formation energy", "of": {"defect": "interstitial Ru"}, "series": ["Guests between the atoms in MoS2 (R3m)", "Ru between the atoms in different crystals"], "results": {"r²SCAN+rVV10": {"method": {"name": "r²SCAN+rVV10 supercell at one k-point, searched from several starting structures in PBEsol, corrected for its size, and set against HSE06's band edges, with the energies of the states that are stable or nearly so from a larger supercell of 96 atoms at four k-points", "program": "VASP 6.6.1 for the supercells and the alignment of the band edges, and our DFT code for the host's permittivities, gap in HSE06 and competing phases, with our own scripts for the search, the relaxations and the size correction", "known_error": "As it's run here, against 10 measured levels of interstitials (all in Si or Ge), this method was 0.08 eV off on average, or 7% of the gap (18% at worst), where guessing mid-gap is 27% off. Any that it didn't find in the gap (2) count as at its edge. That passed our mark. As it's run here, against 33 measured levels of 4d and 5d metals on a site (21 in Si or Ge), this method was 0.18 eV off on average, or 14% of the gap (35% at worst), and mostly too high, where guessing mid-gap is 26% off. Any that it didn't find in the gap (5) count as at its edge. That passed our mark. The tests of the method as it's run here weren't blind: the calculation, and our rules for which values count, were refined after results on those cases had been seen, though nothing was fitted to them. Formation energies were checked only for 8 interstitial 3d metals in Si, and were 0.43 eV (16%) from measured ones on average, and mostly too low.", "formation_energies": "They are VASP's, all lowered by 0.07 eV, which is our DFT code's difference from it on single points at a charge of 0, each with its own elements. That is because VASP's PAW files here are lighter."}, "values": {"host_band_gap_in_HSE06_eV": 1.43, "stable_charges": [2, 1, 0, -1, -2], "transition_levels": [{"charges": "+2/+1", "above_valence_band_eV": 0.32, "below_conduction_band_eV": 1.11}, {"charges": "+1/0", "above_valence_band_eV": 0.57, "below_conduction_band_eV": 0.85}, {"charges": "0/-1", "above_valence_band_eV": 1.16, "below_conduction_band_eV": 0.27}, {"charges": "-1/-2", "above_valence_band_eV": 1.24, "below_conduction_band_eV": 0.19}], "formation_energy_with_fermi_level_at_valence_band_top_eV": {"+3": 2.1, "+2": 1.51, "+1": 1.82, "0": 2.4, "-1": 3.55, "-2": 4.79}, "formation_energy_with_fermi_level_in_mid_gap_eV": 2.4, "growth_for_these_energies": {"favours_the_defect": "most", "chemical_potentials_from_elements_at_0_K_eV": {"Ru": 0.0}, "in_equilibrium_with": ["elemental Ru"]}, "unpaired_electrons": {"+2": 0, "+1": 1, "0": 2, "-1": 1, "-2": 0}, "capture_of_a_carrier": {"check_of_the_relaxation_energy": {"method": "r²SCAN+rVV10 in VASP, on its own structures, corrected for each cell's size", "in_the_first_supercell_at_one_k_point_eV": 0.08, "in_96_atoms_with_four_k_points_eV": 0.08}, "charge_before": 1, "captures": "electron", "zero_phonon_line_eV": 0.85, "relaxation_energy_eV": 0.08, "mean_phonon_energy_meV": null, "huang_rhys_factor": null, "classical_barrier_to_nonradiative_capture_eV": null, "emission_peak_if_radiative_eV": 0.77, "emission_width_at_300_K_eV": 0.15}}, "bader_charges": {"method": "Bader's partition of r²SCAN+rVV10's density in our DFT code, on VASP's structures and spins, in units of e. They are usually much smaller than formal charges.", "by_the_cell's_charge": {"+2": {"guest": 0.73, "nearest_neighbours": [{"element": "S", "count": 6, "mean_charge": -0.68, "in_the_perfect_crystal": -0.66}]}, "+1": {"guest": 0.64, "nearest_neighbours": [{"element": "S", "count": 6, "mean_charge": -0.69, "in_the_perfect_crystal": -0.66}]}, "0": {"guest": 0.55, "nearest_neighbours": [{"element": "S", "count": 6, "mean_charge": -0.71, "in_the_perfect_crystal": -0.66}]}, "−1": {"guest": 0.38, "nearest_neighbours": [{"element": "S", "count": 4, "mean_charge": -0.7, "in_the_perfect_crystal": -0.66}]}, "−2": {"guest": 0.31, "nearest_neighbours": [{"element": "S", "count": 4, "mean_charge": -0.72, "in_the_perfect_crystal": -0.66}]}}}, "second_code": {"method": "Our DFT code repeated the stable states in r²SCAN+rVV10 as single points on VASP's structures and spins, with its own PAW files and its own energies of the elements. It then searched each for a lower electronic state, with the spin free and the atoms held. The structures, the band edges, any change in a larger supercell and any hydrogen-like estimate are taken from the first calculation, so those aren't checked.", "levels_above_valence_band": {"(+2/+1)": {"VASP_eV": 0.32, "dft_eV": 0.32, "difference_as_percent_of_the_gap": 0.6}, "(+1/0)": {"VASP_eV": 0.57, "dft_eV": 0.57, "difference_as_percent_of_the_gap": -0.1}, "(0/−1)": {"VASP_eV": 1.16, "dft_eV": 1.14, "difference_as_percent_of_the_gap": -1.3}, "(−1/−2)": {"VASP_eV": 1.24, "dft_eV": 1.23, "difference_as_percent_of_the_gap": -1.0}}, "formation_energy_from_the_elements_in_mid_gap": {"VASP_eV": 2.46, "dft_eV": 2.4, "difference_as_percent": -2.8}, "search_by_charge": {"+2": "It found no state more than 0.05 eV lower.", "+1": "It found no state more than 0.05 eV lower.", "0": "It found no state more than 0.05 eV lower.", "−1": "It found no state more than 0.05 eV lower.", "−2": "It found no state more than 0.05 eV lower."}}, "g0w0": {"method": "Our DFT code ran G₀W₀ from r²SCAN, without spin–orbit coupling, on the host's own cell, with a k-mesh of 9×9×4, and on the defect's closed shells, with the supercell's 48 sites and one k-point. A closed shell's quasiparticle gives the level with the atoms held, and our own code corrects that for the cell's size, taking its charge as a point. It also adds the change that treating the layers as dielectric slabs makes to r²SCAN+rVV10's level in that cell. VASP's energy of the relaxation that follows is added where an electron leaves, and subtracted where one arrives. A level that takes several electrons at once is the mean of its steps. These levels weren't converged in the cell's size or checked against measurements, and a d or f level can depend strongly on the functional from which G₀W₀ starts.", "host's_gap_eV": 1.37, "levels": {"(+2/+1)": {"r²SCAN+rVV10's_level_as_percent_of_HSE06's_gap": 22, "G₀W₀'s_level_above_its_valence_band_eV": 0.2, "as_percent_of_its_gap": 15, "steps": [{"from_charge": 2, "to_charge": 1, "G₀W₀'s_level_with_the_atoms_held_eV": 0.3, "r²SCAN+rVV10's_relaxation_energy_eV": 0.09, "change_in_a_larger_supercell_eV": -0.01}]}, "(−1/−2)": {"r²SCAN+rVV10's_level_as_percent_of_HSE06's_gap": 87, "G₀W₀'s_level_above_its_valence_band_eV": 1.31, "as_percent_of_its_gap": 96, "steps": [{"from_charge": -2, "to_charge": -1, "G₀W₀'s_level_with_the_atoms_held_eV": 1.25, "r²SCAN+rVV10's_relaxation_energy_eV": 0.08, "change_in_a_larger_supercell_eV": -0.02}]}}}}, "HSE06": {"method": {"name": "HSE06 supercell at one k-point, with the atoms relaxed from where r²SCAN+rVV10 left them after a search in PBEsol, and corrected for its size, with r²SCAN+rVV10's changes of energy in a larger supercell of 96 atoms at four k-points", "program": "Our DFT code, after the semilocal runs in VASP 6.6.1, with our own scripts for the search, the relaxations and the size correction", "known_error": "As it's run here, against 9 measured levels of interstitials (all in Si or Ge), this method was 0.13 eV off on average, or 12% of the gap (28% at worst), where guessing mid-gap is 26% off. Any that it didn't find in the gap (2) count as at its edge. That missed our pass mark, since it lacked over a fifth of the levels. It gave no value for 1 more. As it's run here, against 33 measured levels of 4d and 5d metals on a site (21 in Si or Ge), this method was 0.12 eV off on average, or 10% of the gap (32% at worst), and mostly too high, where guessing mid-gap is 26% off. Any that it didn't find in the gap (6) count as at its edge. That passed our mark. The tests of the method as it's run here weren't blind: the calculation, and our rules for which values count, were refined after results on those cases had been seen, though nothing was fitted to them."}, "values": {"host_band_gap_eV": 1.3, "stable_charges": [2, 1, 0, -1, -2], "transition_levels": [{"charges": "+2/+1", "above_valence_band_eV": 0.36, "below_conduction_band_eV": 0.93}, {"charges": "+1/0", "above_valence_band_eV": 0.61, "below_conduction_band_eV": 0.68}, {"charges": "0/-1", "above_valence_band_eV": 1.14, "below_conduction_band_eV": 0.16}, {"charges": "-1/-2", "above_valence_band_eV": 1.22, "below_conduction_band_eV": 0.07}]}}, "DD-RSH-CAM": {"method": {"name": "DD-RSH-CAM supercell at one k-point, with the atoms relaxed from where r²SCAN+rVV10 left them after a search in PBEsol, and corrected for its size, with r²SCAN+rVV10's changes of energy in a larger supercell of 96 atoms at four k-points", "program": "Our DFT code, after the semilocal runs in VASP 6.6.1, with our own scripts for the search, the relaxations and the size correction", "known_error": "As it's run here, against 9 measured levels of interstitials (all in Si or Ge), this method was 0.23 eV off on average, or 20% of the gap (54% at worst), and mostly too high, where guessing mid-gap is 26% off. Any that it didn't find in the gap (2) count as at its edge. That missed our pass mark, since it lacked over a fifth of the levels. It gave no value for 1 more. As it's run here, against 31 measured levels of 4d and 5d metals on a site (21 in Si or Ge), this method was 0.17 eV off on average, or 13% of the gap (32% at worst), and mostly too high, where guessing mid-gap is 25% off. Any that it didn't find in the gap (6) count as at its edge. That passed our mark. It gave no value for 2 more. The tests of the method as it's run here weren't blind: the calculation, and our rules for which values count, were refined after results on those cases had been seen, though nothing was fitted to them."}, "values": {"host_band_gap_eV": 1.32, "stable_charges": [2, 1, 0, -1, -2], "transition_levels": [{"charges": "+2/+1", "above_valence_band_eV": 0.36, "below_conduction_band_eV": 0.96}, {"charges": "+1/0", "above_valence_band_eV": 0.6, "below_conduction_band_eV": 0.72}, {"charges": "0/-1", "above_valence_band_eV": 1.17, "below_conduction_band_eV": 0.15}, {"charges": "-1/-2", "above_valence_band_eV": 1.23, "below_conduction_band_eV": 0.09}]}}}, "formation_energy_from_the_elements_in_mid_gap": {"about": "The guest comes from its element at 0 K, and any atom that it replaces returns to its own, so no compound limits their chemical potentials. The Fermi level is in the middle of HSE06's gap, and each method has its own lowest charge there. The elements have r²SCAN's structures and magnetic orders in each method, but for weak moments and moves worth under 0.05 eV, and any change that r²SCAN found in a larger supercell is added in each. Unless it's noted otherwise, the r²SCAN and rev-vdW-DF2 values are VASP's, shifted by our DFT code's difference from it on single points in r²SCAN. The HSE06 value comes from the same code and supercells as its levels, with no dispersion forces. The rev-vdW-DF2 value comes from single points in VASP on r²SCAN's structures and spins, at each charge within 0.5 eV of the lowest in r²SCAN. HSE06's and rev-vdW-DF2's formation energies haven't been checked against measurements. HSE06's value rests on elemental Ru, and a hybrid is poorly suited to a metal with partly filled d bands.", "r²SCAN+rVV10": {"program": "VASP, shifted towards our DFT code", "charge": 0, "energy_eV": 2.4}, "HSE06": {"program": "our DFT code", "charge": 0, "energy_eV": 2.29, "by_charge_with_fermi_level_at_valence_band_top_eV": {"+2": 1.31, "+1": 1.68, "0": 2.29, "−1": 3.43, "−2": 4.65}}, "rev-vdW-DF2": {"program": "VASP, shifted towards our DFT code", "charge": 0, "energy_eV": 2.59}, "agreement": {"on_the_sign": "they agree", "spread_eV": 0.3, "spread_as_percent_of_the_mean_size": 12}}, "explaining_quantities": {"about": "These are for the first supercell, and the charges that came out stable, except those whose energy is only an estimate. Each functional relaxes from the last one's structure, and stops once it's predicted to gain under 8 meV more (16 in r²SCAN, after its first step), so distances may be a few hundredths of an Å off its own minimum, or still the last one's. One k-point can split bonds that should be equal, by as much as 6% for a soft centre in a narrow gap, and so a splitting of that size doesn't show a real distortion. A guest's move off its site may be false too. Orbitals are Kohn–Sham ones at the supercell's one k-point, which misses the band edges, and count from that functional's own valence-band top with no correction for the cell's charge, so they aren't transition levels. The nearest atoms needn't all be bonded.", "host_band_edges_on_r²SCAN+rVV10's_structure_with_the_mean_potentials_aligned": {"r²SCAN+rVV10": {"valence_band_top_eV": 0.0, "conduction_band_bottom_eV": 1.03}, "HSE06": {"valence_band_top_eV": -0.29, "conduction_band_bottom_eV": 1.14}}, "host_static_permittivity_in_r²SCAN_principal_values": [5.9, 14.9, 14.9], "r²SCAN+rVV10": {"moments_and_shares": "within VASP's atomic spheres", "by_charge": {"+2": {"nearest_atoms_Å": {"S": [2.34, 2.35, 2.35, 2.42, 2.42, 2.43]}, "largest_move_of_a_host_atom_Å": 0.1, "the_cell's_moment_μB": 0, "highest_filled_orbital": {"eV": -0.32, "percent_on_the_guest": 41}, "lowest_empty_orbital": {"eV": 0.51, "percent_on_the_guest": 34}}, "+1": {"nearest_atoms_Å": {"S": [2.31, 2.31, 2.33, 2.39, 2.52, 2.52]}, "largest_move_of_a_host_atom_Å": 0.11, "the_cell's_moment_μB": 1, "moment_on_the_guest_μB": 0.45, "highest_filled_orbital": {"eV": 0.27, "percent_on_the_guest": 35}, "lowest_empty_orbital": {"eV": 0.54, "percent_on_the_guest": 31}}, "0": {"nearest_atoms_Å": {"S": [2.29, 2.29, 2.3, 2.51, 2.54, 2.54], "Mo": [2.81]}, "largest_move_of_a_host_atom_Å": 0.12, "the_cell's_moment_μB": 2, "moment_on_the_guest_μB": 0.83, "highest_filled_orbital": {"eV": 0.34, "percent_on_the_guest": 31}, "lowest_empty_orbital": {"eV": 0.84, "percent_on_the_guest": 24}}, "-1": {"no_atom_moved_in_this_functional": true, "nearest_atoms_Å": {"S": [2.16, 2.19, 2.19, 2.2], "Mo": [2.69]}, "largest_move_of_a_host_atom_Å": 0.17, "the_cell's_moment_μB": 1, "moment_on_the_guest_μB": 0.35, "highest_filled_orbital": {"eV": 0.35, "percent_on_the_guest": 29}, "lowest_empty_orbital": {"eV": 0.64, "percent_on_the_guest": 27}}, "-2": {"no_atom_moved_in_this_functional": true, "nearest_atoms_Å": {"S": [2.16, 2.19, 2.19, 2.2], "Mo": [2.64]}, "largest_move_of_a_host_atom_Å": 0.15, "the_cell's_moment_μB": 0, "highest_filled_orbital": {"eV": 0.5, "percent_on_the_guest": 27}, "lowest_empty_orbital": {"eV": 1.19, "percent_on_the_guest": 3}}}}, "HSE06": {"moments_and_shares": "Hirshfeld's and Voronoi's, in our DFT code", "by_charge": {"+2": {"nearest_atoms_Å": {"S": [2.36, 2.36, 2.36, 2.41, 2.42, 2.42]}, "largest_move_of_a_host_atom_Å": 0.1, "the_cell's_moment_μB": 0, "highest_filled_orbital": {"eV": -0.51, "percent_on_the_guest": 22}, "lowest_empty_orbital": {"eV": 1.09, "percent_on_the_guest": 27}}, "+1": {"nearest_atoms_Å": {"S": [2.32, 2.32, 2.34, 2.4, 2.53, 2.53], "Mo": [2.89]}, "largest_move_of_a_host_atom_Å": 0.12, "the_cell's_moment_μB": 1, "moment_on_the_guest_μB": 0.47, "highest_filled_orbital": {"eV": 0.28, "percent_on_the_guest": 31}, "lowest_empty_orbital": {"eV": 1.12, "percent_on_the_guest": 23}}, "0": {"nearest_atoms_Å": {"S": [2.29, 2.29, 2.3, 2.52, 2.55, 2.56], "Mo": [2.78]}, "largest_move_of_a_host_atom_Å": 0.11, "the_cell's_moment_μB": 2, "moment_on_the_guest_μB": 0.87, "highest_filled_orbital": {"eV": 0.38, "percent_on_the_guest": 26}, "lowest_empty_orbital": {"eV": 1.4, "percent_on_the_guest": 14}}, "-1": {"nearest_atoms_Å": {"S": [2.17, 2.19, 2.19, 2.2], "Mo": [2.68]}, "largest_move_of_a_host_atom_Å": 0.15, "the_cell's_moment_μB": 1, "moment_on_the_guest_μB": 0.38, "highest_filled_orbital": {"eV": 0.38, "percent_on_the_guest": 23}, "lowest_empty_orbital": {"eV": 1.17, "percent_on_the_guest": 19}}, "-2": {"nearest_atoms_Å": {"S": [2.18, 2.18, 2.18, 2.19], "Mo": [2.6]}, "largest_move_of_a_host_atom_Å": 0.12, "the_cell's_moment_μB": 0, "highest_filled_orbital": {"eV": 0.53, "percent_on_the_guest": 21}, "lowest_empty_orbital": {"eV": 1.59, "percent_on_the_guest": 0}}}}, "DD-RSH-CAM": {"moments_and_shares": "Hirshfeld's and Voronoi's, in our DFT code", "by_charge": {"+2": {"nearest_atoms_Å": {"S": [2.36, 2.36, 2.36, 2.42, 2.42, 2.43]}, "largest_move_of_a_host_atom_Å": 0.1, "the_cell's_moment_μB": 0, "highest_filled_orbital": {"eV": -0.53, "percent_on_the_guest": 17}, "lowest_empty_orbital": {"eV": 1.14, "percent_on_the_guest": 26}}, "+1": {"nearest_atoms_Å": {"S": [2.32, 2.33, 2.34, 2.4, 2.53, 2.53], "Mo": [2.89]}, "largest_move_of_a_host_atom_Å": 0.12, "the_cell's_moment_μB": 1, "moment_on_the_guest_μB": 0.51, "highest_filled_orbital": {"eV": 0.22, "percent_on_the_guest": 30}, "lowest_empty_orbital": {"eV": 1.14, "percent_on_the_guest": 23}}, "0": {"nearest_atoms_Å": {"S": [2.3, 2.3, 2.31, 2.53, 2.55, 2.56], "Mo": [2.78]}, "largest_move_of_a_host_atom_Å": 0.11, "the_cell's_moment_μB": 2, "moment_on_the_guest_μB": 0.96, "highest_filled_orbital": {"eV": 0.3, "percent_on_the_guest": 26}, "lowest_empty_orbital": {"eV": 1.44, "percent_on_the_guest": 11}}, "-1": {"nearest_atoms_Å": {"S": [2.17, 2.19, 2.19, 2.2], "Mo": [2.69]}, "largest_move_of_a_host_atom_Å": 0.15, "the_cell's_moment_μB": 1, "moment_on_the_guest_μB": 0.43, "highest_filled_orbital": {"eV": 0.35, "percent_on_the_guest": 23}, "lowest_empty_orbital": {"eV": 1.2, "percent_on_the_guest": 18}}, "-2": {"nearest_atoms_Å": {"S": [2.18, 2.18, 2.18, 2.19], "Mo": [2.61]}, "largest_move_of_a_host_atom_Å": 0.12, "the_cell's_moment_μB": 0, "highest_filled_orbital": {"eV": 0.52, "percent_on_the_guest": 21}, "lowest_empty_orbital": {"eV": 1.61, "percent_on_the_guest": 1}}}}}, "structure": {"host": {"relaxed_in": "r²SCAN+rVV10", "relaxed_by": "our DFT code", "cell": {"a": 3.175, "c": 18.585}, "sites": [["Mo", "3a", 0, 0, 0], ["S", "3a", 0, 0, 0.2497], ["S", "3a", 0, 0, 0.417]], "starting_structure": "a measured one from the Crystallography Open Database"}, "defect_in_r²SCAN+rVV10": {"supercell_vectors_Å": [[6.351, -3.667, -6.195], [0.0, 7.333, -6.195], [6.351, 3.667, 6.195]], "the_16_nearest_atoms_from_the_guest_by_charge_Å": {"+2": [["S", -1.62, -0.92, 1.42], ["S", 1.62, -0.93, 1.42], ["S", 0.0, 1.87, 1.41], ["S", 0.0, -1.73, -1.69], ["S", -1.5, 0.88, -1.68], ["S", 1.51, 0.88, -1.68], ["Mo", 0.0, 0.01, 3.0], ["Mo", -1.6, -0.91, -3.28], ["Mo", 1.6, -0.91, -3.28], ["Mo", 0.0, 1.85, -3.27], ["S", 0.0, -3.64, 1.4], ["S", -3.16, 1.84, 1.39], ["S", 3.17, 1.84, 1.39], ["S", -3.16, -1.81, -1.67], ["S", 3.16, -1.81, -1.67], ["S", 0.0, 3.66, -1.66]], "+1": [["S", -1.67, -0.88, 1.33], ["S", 1.67, -0.88, 1.33], ["S", 0.0, 1.94, 1.3], ["S", 0.0, -1.65, -1.74], ["S", -1.52, 0.98, -1.75], ["S", 1.53, 0.98, -1.75], ["Mo", 0.0, 0.05, 2.89], ["Mo", -1.59, -0.83, -3.33], ["Mo", 1.6, -0.83, -3.33], ["S", 0.0, -3.57, 1.33], ["Mo", 0.0, 1.92, -3.35], ["S", -3.18, 1.89, 1.32], ["S", 3.18, 1.89, 1.33], ["S", -3.16, -1.74, -1.73], ["S", 3.17, -1.74, -1.73], ["S", 0.0, 3.72, -1.74]], "0": [["S", -1.67, -0.95, 1.24], ["S", 1.68, -0.95, 1.24], ["S", 0.0, 1.95, 1.23], ["S", 0.0, -1.74, -1.8], ["S", -1.53, 0.91, -1.81], ["S", 1.54, 0.91, -1.81], ["Mo", 0.0, 0.02, 2.81], ["S", 0.0, -3.63, 1.27], ["Mo", -1.59, -0.9, -3.39], ["Mo", 1.6, -0.9, -3.39], ["Mo", 0.0, 1.86, -3.4], ["S", -3.16, 1.85, 1.27], ["S", 3.17, 1.85, 1.27], ["S", -3.16, -1.8, -1.8], ["S", 3.16, -1.8, -1.8], ["S", 0.0, 3.67, -1.8]], "-1": [["S", 0.0, 0.01, 2.16], ["S", 1.66, -0.94, -1.08], ["S", -1.66, -0.94, -1.08], ["S", 0.0, 1.92, -1.08], ["Mo", 0.0, 0.01, -2.69], ["S", -3.13, 0.02, 2.01], ["S", -1.56, -2.71, 2.02], ["S", 3.13, 0.02, 2.02], ["S", 1.56, -2.71, 2.02], ["S", -1.57, 2.72, 2.02], ["S", 1.57, 2.72, 2.02], ["S", 0.0, -3.64, -1.11], ["S", -3.17, 1.85, -1.11], ["S", 3.18, 1.84, -1.11], ["Mo", 0.0, -1.85, 3.64], ["Mo", -1.61, 0.94, 3.64]], "-2": [["S", 0.0, 0.0, 2.16], ["S", 1.68, -0.95, -1.03], ["S", -1.69, -0.95, -1.02], ["S", 0.0, 1.94, -1.02], ["Mo", 0.0, 0.01, -2.64], ["S", -3.12, 0.02, 2.03], ["S", 3.12, 0.02, 2.03], ["S", 1.56, -2.71, 2.04], ["S", -1.56, -2.71, 2.04], ["S", -1.57, 2.72, 2.04], ["S", 1.57, 2.72, 2.04], ["S", 0.0, -3.64, -1.09], ["S", -3.18, 1.85, -1.09], ["S", 3.18, 1.85, -1.09], ["Mo", 0.0, -1.85, 3.66], ["Mo", -1.61, 0.94, 3.66]]}}}, "notes": {"on all the methods": ["Charges from +4 to −2 were calculated, in a supercell of 48 atoms whose images lie 9.6 Å apart. There, at one mean-value k-point, away from Γ, VASP relaxed 100 defect structures with PBEsol, and then, with r²SCAN+rVV10, the best at each charge that the defect held. A relaxation stops, often at its first step in the second functional, once it is predicted to gain under 4 meV more in the first or 8 meV in the second (16 after its first step), and that gain is counted. One that runs out of steps may have up to 50 meV left. The size correction (after Kumagai and Oba) uses a static permittivity of 5.9 to 14.9 by axis. That correction takes the crystal as uniform, and served for the search's comparisons of sites, structures and spins in PBEsol and r²SCAN+rVV10, and for relaxation energies. For the formation energies and levels it was then replaced, in each functional and supercell, by a like correction for a Gaussian charge in a stack of dielectric slabs, one for each layer, with 0.7 Å of vacuum between them and the same overall permittivities. That includes a dipole across the nearest gap between layers, whose size was matched to the far atoms' potentials. None of the tests against measurements used the slabs. Of the structures in PBEsol, 60 began from random places, at charges of +2, +1, 0, −1 and −2. Where PBEsol left other forms near the best there, the lowest few were relaxed in r²SCAN+rVV10 too. Last, five in PBEsol began from the best structure of a nearby charge. That stage found no clearly lower state that is counted.", "Only its likeliest places and some random ones were calculated, so a lower one may have been missed.", "A guest that takes a host atom's site, and leaves that atom between the others, can count as this defect too, but the search often misses such forms. The values aren't compared with those of the two as separate defects, which may cost less.", "Only the nearest neighbours are listed, so longer bonds may be left out.", "Every value leaves out spin–orbit coupling, which in r²SCAN+rVV10 narrows the host's gap by 0.03 eV (3%).", "The host was relaxed with its symmetry kept. On a coarser k-mesh that both codes took, VASP's gap with the supercell's PAW files differs from our DFT code's in HSE06 by +0.014 eV (+1.0%), and in DD-RSH-CAM by +0.005 eV (+0.4%).", "DD-RSH-CAM's share of exact exchange comes from the electronic permittivity in r²SCAN, and wasn't made self-consistent. Fitted to the screening in the random-phase approximation on r²SCAN's bands, its inverse range is 1.39 Å⁻¹.", "The search can still miss a lower structure. In 91 settled defects of a random sample, twelve further random starting structures at each charge that they held lowered the least energy at some Fermi level by over 0.1 eV in 11, in r²SCAN's first supercell. The median of those falls was 0.4 eV (17% of the gap), and the largest 1.9 eV. Counting unstable charges too, 27 of 424 states fell by over 0.1 eV. This record's values include no such further random structures.", "To scale any error here, 0.1 eV is 7% of this crystal's gap in HSE06. The tests and other runs of ours that the methods' notes cite mostly used earlier builds of the programs."], "on r²SCAN+rVV10": ["Aligned by the mean electrostatic potential, HSE06's valence-band top lies 0.29 eV below r²SCAN+rVV10's, and its conduction-band bottom 0.11 eV above r²SCAN+rVV10's, whose gap is 1.03 eV with the supercell's settings. Unless it is said below, a deep level stays put while those edges move, so its depth changes by that edge's shift.", "With r²SCAN+rVV10, VASP also relaxed the states that are stable or nearly so in a larger supercell, of 96 atoms whose images lie 12.7 Å apart, and corrected them likewise. That changed their energies by +0.09 eV at +2, +0.08 eV at +1, +0.05 eV at 0, −0.02 eV at −1 and −0.04 eV at −2. In that cell they and the perfect crystal were last relaxed with four k-points in place of one, which by itself changed their energies by up to 0.05 eV. The results include those changes, while the structures and the relaxation that follows a capture are the first cell's. Any other charge takes the change of the nearest one that was repeated. Counting from the valence-band top, the first cell alone gave (+2/+1) at 0.33 eV; (+1/0) at 0.61 eV; (0/−1) at 1.22 eV; (−1/−2) at 1.26 eV.", "At a charge of +2, it has 6 S at 2.34 to 2.43 Å. At a charge of +1, with one unpaired electron and 42% of the atoms' spin on one Ru, it has 6 S at 2.31 to 2.52 Å. At a charge of 0, with two unpaired electrons and 44% of the atoms' spin on one Ru, it has 6 S at 2.29 to 2.54 Å. At a charge of −1, with one unpaired electron and 35% of the atoms' spin on one Ru, it has 4 S at 2.16 to 2.20 Å. At a charge of −2, it has 4 S at 2.16 to 2.20 Å.", "At a charge of +1 the defect can capture an electron from the conduction-band bottom, which frees 0.85 eV. The atoms then move, by 1.3 amu^½ Å in mass-weighted distance, and give 0.08 eV to phonons, so the emission peaks at 0.77 eV. They relax too little within the cell for the phonons' energy to be told from noise, but by a classical estimate the band is 0.15 eV wide at half its height at 300 K. As it came, that energy is 26 meV, for a Huang–Rhys factor of 2.9, which is only for information. The two states' parabolas cross 1.9 eV up, which is the classical barrier to capture without light. Any error in HSE06's gap passes into these energies. This isn't the light of a transition within Ru's own d or f shells, which wasn't calculated. With so little relaxation the barrier can't be told from noise either. In our tests of an earlier version of this method in GaN, emission peaks were 0.15 to 0.9 eV too low, or 4 to 26% of its gap.", "Each layer's mean position in its plane was held, since in a supercell one defect can make whole layers slide, as it couldn't in a large crystal. Where Ru has a partly filled d or f shell, its levels are less sure, since r²SCAN misplaces such a shell. That near the conduction-band bottom, and at so high a charge, (−1/−2) may not lie in the gap at all, given the error of the correction for the cell's size.", "These numbers aren't settled, and are only for information. With the Fermi level at the valence-band top, the formation energy came out at 3.17 eV at a charge of +4.", "The size correction reaches 2.0 eV in the first supercell, so the energy at a charge of +3 is less sure. The charge −1 is stable by only 0.04 eV, which is within this method's error, so it may not be stable at all.", "The chemical potentials rest on energies at 0 K in r²SCAN+rVV10, by our DFT code, of the elements, the host and any competing phases, each relaxed within its symmetry and searched for lower magnetic states in small cells. Those phases were picked from lists of known and predicted crystals by earlier calculations and learned potentials' estimates, so one may have been missed. Unmeasured cells that seem to be only the host with a little of the guest weren't counted."], "on HSE06": ["Our DFT code then relaxed the perfect cell and nine of the defect's structures in HSE06, on the same lattice but without dispersion forces. The perfect cell's atoms moved by up to 0.02 Å, which gained 0.12 eV, and the defect's structures were given the same moves beforehand. The valence-band top and the gap of 1.30 eV are HSE06's by our DFT code for the crystal's own cell, whose atoms were relaxed likewise, but on a k-mesh and with its symmetry kept. That narrowed the gap by 0.13 eV.", "At each structure's end our DFT code searched for a lower electronic state, with the net spin free. The atoms were held in that search, so it can miss a state that is lower only once they have moved. For the states that count it found none more than 0.03 eV lower.", "With r²SCAN+rVV10, VASP also relaxed the states that are stable or nearly so in a larger supercell, of 96 atoms whose images lie 12.7 Å apart, and corrected them likewise. That changed their energies by +0.09 eV at +2, +0.08 eV at +1, +0.05 eV at 0, −0.02 eV at −1 and −0.04 eV at −2. In that cell they and the perfect crystal were last relaxed with four k-points in place of one, which by itself changed their energies by up to 0.05 eV. HSE06 wasn't run in that cell, and its energies at those charges are given the same changes. Any other charge takes the change of the nearest one that was repeated.", "As the Fermi level rises through the gap, the defect's charge goes from +2 to +1, then 0, then −1, then −2. (+2/+1) lies 0.36 eV above the valence-band top and 0.93 eV below the conduction-band bottom. (+1/0) lies 0.61 eV above the valence-band top and 0.68 eV below the conduction-band bottom. (0/−1) lies 1.14 eV above the valence-band top and 0.16 eV below the conduction-band bottom. (−1/−2) lies 1.22 eV above the valence-band top and 0.07 eV below the conduction-band bottom.", "Counting from the valence-band top, the study from r²SCAN+rVV10's energies, in HSE06's gap of 1.43 eV on r²SCAN's structure, has (+2/+1) at 0.32 eV; (+1/0) at 0.57 eV; (0/−1) at 1.16 eV; (−1/−2) at 1.24 eV.", "At a charge of +2, it has 6 S at 2.36 to 2.42 Å. At a charge of +1, with one unpaired electron and 40% of the atoms' spin on one Ru, it has 6 S at 2.32 to 2.53 Å. At a charge of 0, with two unpaired electrons and 43% of the atoms' spin on one Ru, it has 6 S at 2.29 to 2.56 Å and 1 Mo at 2.78 Å. At a charge of −1, with one unpaired electron and 32% of the atoms' spin on one Ru, it has 4 S at 2.17 to 2.20 Å. At a charge of −2, it has 4 S at 2.18 Å and 1 Mo at 2.60 Å.", "The defect's own relaxation in HSE06 gained 0.01 eV at +4, 0.01 eV at +3, 0.02 eV at +2, 0.01 eV at +1, 0.01 eV at 0, 0.01 eV at −1 and 0.02 eV at −2.", "At a charge of +1 the defect can capture an electron from the conduction-band bottom, which frees 0.68 eV. The atoms then move, by 1.4 amu^½ Å in mass-weighted distance, and give 0.09 eV to phonons, so the emission peaks at 0.59 eV. By the forces that set off that motion, the phonons' mean energy is 24 meV, and so the Huang–Rhys factor is 3.7. That makes the band 0.11 eV wide at half its height in the cold, and 0.17 eV at 300 K. The two states' parabolas cross 1.00 eV up, which is the classical barrier to capture without light. Any error in HSE06's gap passes into these energies. Stiff modes rule the phonons' mean energy, so the Huang–Rhys factor is a lower bound. This isn't the light of a transition within Ru's own d or f shells, which wasn't calculated. This hybrid's light, as it's calculated here, wasn't checked against measurement.", "Each layer's mean position in its plane was held, since in a supercell one defect can make whole layers slide, as it couldn't in a large crystal. Where Ru has a partly filled d or f shell, its levels are less sure, since its starting structures and spins come from semilocal functionals, and a hybrid too can misplace such a shell. That near the conduction-band bottom, and at so high a charge, (−1/−2) may not lie in the gap at all, given the error of the correction for the cell's size.", "The charge −1 is stable by only 0.04 eV, which is within this method's error, so it may not be stable at all."], "on DD-RSH-CAM": ["Our DFT code then relaxed the perfect cell and nine of the defect's structures in DD-RSH-CAM, on the same lattice but without dispersion forces. The perfect cell's atoms moved by up to 0.02 Å, which gained 0.13 eV, and the defect's structures were given the same moves beforehand. The valence-band top and the gap of 1.32 eV are DD-RSH-CAM's by our DFT code for the crystal's own cell, whose atoms were relaxed likewise, but on a k-mesh and with its symmetry kept. That narrowed the gap by 0.13 eV. DD-RSH-CAM's share of exact exchange falls from 100% at short range to 8% at long range, which is the inverse of the crystal's electronic permittivity, and is half way between at 0.3 Å. Where a band edge is made of d levels whose shell isn't full, DD-RSH-CAM's gap can be far too wide: by 1 to 3 eV in the monoxides from MnO to NiO (Liu et al., 2020, J. Phys.: Condens. Matter 32, 015502). In our tests it is 0.7 eV too wide in TiO₂, whose shell is empty, and in LiCoO₂, whose cobalt has no moment, it is 6.5 eV where HSE06 gives 4.2.", "At each structure's end our DFT code searched for a lower electronic state, with the net spin free. The atoms were held in that search, so it can miss a state that is lower only once they have moved. For the states that count it found none more than 0.03 eV lower.", "With r²SCAN+rVV10, VASP also relaxed the states that are stable or nearly so in a larger supercell, of 96 atoms whose images lie 12.7 Å apart, and corrected them likewise. That changed their energies by +0.09 eV at +2, +0.08 eV at +1, +0.05 eV at 0, −0.02 eV at −1 and −0.04 eV at −2. In that cell they and the perfect crystal were last relaxed with four k-points in place of one, which by itself changed their energies by up to 0.05 eV. DD-RSH-CAM wasn't run in that cell, and its energies at those charges are given the same changes. Any other charge takes the change of the nearest one that was repeated.", "As the Fermi level rises through the gap, the defect's charge goes from +2 to +1, then 0, then −1, then −2. (+2/+1) lies 0.36 eV above the valence-band top and 0.96 eV below the conduction-band bottom. (+1/0) lies 0.60 eV above the valence-band top and 0.72 eV below the conduction-band bottom. (0/−1) lies 1.17 eV above the valence-band top and 0.15 eV below the conduction-band bottom. (−1/−2) lies 1.23 eV above the valence-band top and 0.09 eV below the conduction-band bottom.", "Counting from the valence-band top, the study from r²SCAN+rVV10's energies, in HSE06's gap of 1.4 eV, has (+2/+1) at 0.32 eV; (+1/0) at 0.57 eV; (0/−1) at 1.16 eV; (−1/−2) at 1.24 eV. That puts (+2/+1) 1.11 eV, (+1/0) 0.85 eV, (0/−1) 0.27 eV and (−1/−2) 0.19 eV below HSE06's conduction-band bottom.", "At a charge of +2, it has 6 S at 2.36 to 2.43 Å. At a charge of +1, with one unpaired electron and 42% of the atoms' spin on one Ru, it has 6 S at 2.32 to 2.53 Å. At a charge of 0, with two unpaired electrons and 47% of the atoms' spin on one Ru, it has 6 S at 2.30 to 2.56 Å and 1 Mo at 2.78 Å. At a charge of −1, with one unpaired electron and 34% of the atoms' spin on one Ru, it has 4 S at 2.19 Å. At a charge of −2, it has 4 S at 2.18 Å and 1 Mo at 2.61 Å.", "The defect's own relaxation in DD-RSH-CAM gained 0.01 eV at +4, 0.01 eV at +3, 0.02 eV at +2, 0.01 eV at +1, 0.01 eV at 0, 0.01 eV at −1 and 0.02 eV at −2.", "At a charge of +1 the defect can capture an electron from the conduction-band bottom, which frees 0.72 eV. The atoms then move, by 1.4 amu^½ Å in mass-weighted distance, and give 0.09 eV to phonons, so the emission peaks at 0.64 eV. By the forces that set off that motion, the phonons' mean energy is 23 meV, and so the Huang–Rhys factor is 3.7. That makes the band 0.11 eV wide at half its height in the cold, and 0.16 eV at 300 K. The two states' parabolas cross 1.2 eV up, which is the classical barrier to capture without light. Any error in DD-RSH-CAM's gap passes into these energies. Stiff modes rule the phonons' mean energy, so the Huang–Rhys factor is a lower bound. This isn't the light of a transition within Ru's own d or f shells, which wasn't calculated. This hybrid's light, as it's calculated here, wasn't checked against measurement.", "Each layer's mean position in its plane was held, since in a supercell one defect can make whole layers slide, as it couldn't in a large crystal. Where Ru has a partly filled d or f shell, its levels are less sure, since its starting structures and spins come from semilocal functionals, and a hybrid too can misplace such a shell. That near the conduction-band bottom, and at so high a charge, (−1/−2) may not lie in the gap at all, given the error of the correction for the cell's size.", "The charge −1 is stable by only 0.03 eV, which is within this method's error, so it may not be stable at all."]}, "run_times": ["HSE06 single point, with a search for lower states, in our DFT code, 2 runs (48 to 49 atoms): 208 to 235 s each on 8 vCPUs (AMD EPYC, Intel Xeon).", "HSE06 relaxation, with a search for lower states, in our DFT code, 10 runs (48 to 49 atoms): 135 to 1,410 s each on 8 vCPUs (AMD EPYC, Intel Xeon).", "HSE06 band edges of the host in our DFT code, 2 runs (3 atoms): 19 to 21 s each on 16 vCPUs (Intel Xeon).", "HSE06 relaxation of the host's own cell in our DFT code (3 atoms): 12 s on 8 vCPUs (AMD EPYC).", "DD-RSH-CAM single point, with a search for lower states, in our DFT code, 2 runs (48 to 49 atoms): 339 to 827 s each on 8 vCPUs (AMD EPYC, Intel Xeon).", "DD-RSH-CAM relaxation, with a search for lower states, in our DFT code, 10 runs (48 to 49 atoms): 213 to 2,175 s each on 8 vCPUs (AMD EPYC, Intel Xeon).", "DD-RSH-CAM band edges of the host in our DFT code, 2 runs (3 atoms): 25 to 49 s each on 16 vCPUs (Intel Xeon).", "DD-RSH-CAM relaxation of the host's own cell in our DFT code (3 atoms): 15 s on 8 vCPUs (Intel Xeon).", "HSE06 single point of a reference in our DFT code (2 atoms): 35 s on 8 vCPUs (AMD EPYC).", "r²SCAN+rVV10 single point, with a search for lower states, in our DFT code, 6 runs (48 to 49 atoms): 57 to 136 s each on 8 vCPUs (AMD EPYC, Intel Xeon).", "r²SCAN+rVV10 single point of a reference in our DFT code (2 atoms): 4 s on 8 vCPUs (AMD EPYC).", "G₀W₀ of the host in our DFT code (3 atoms): 116 s on 16 vCPUs (Intel Xeon).", "G₀W₀ of a doped supercell in our DFT code, 2 runs (49 atoms): 55 to 69 s each on 16 vCPUs (Intel Xeon)."]}